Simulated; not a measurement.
{"material": "WIr", "structure_type": "space group Pmma", "space_group": "Pmma (51)", "method": "Plane-wave PAW DFT, on a perfect, fully ordered crystal. r²SCAN, PBEsol and RPBE each relaxed it at 0 K within its space group, and searched its primitive cell for a lower electronic or magnetic state. Each keeps its own lattice. The main method is r²SCAN, whose lattice and moments any further method takes, with no such search. Spin–orbit coupling is left out unless it's named. Each film or square line is a flawless single crystal at 295 K, with the bulk's bands, and with walls that are assumed to scatter every electron diffusely. Grain boundaries, liners, surface states and confinement are left out, so the narrowest widths only show that model's limit. It's solved in the relaxation-time approximation, in which each state takes the transport time of the nearest patch of the Fermi surface in the bulk's full Boltzmann solution for scattering by phonons. A mean is over 192 evenly spread orientations, as for long grains in series.", "lab_check": "This model passed its lab check on elemental metals' films. With diffuse faces the main method differed from 16 measured rises in resistivity of thin single-crystal films, of 6 elemental metals and nearly all from one laboratory, by 39% on average (12 too low), where our limit for passing is 50%, and gave about half of the one magnet's. It differed from 12 less certain values by a factor of 1.5 on average. An earlier study of this model missed a stricter limit on more films. Lines are unchecked. No compound has a firm check.", "conventional_cell_by_method": {"r²SCAN": {"a_A": 4.457, "b_A": 2.7667, "c_A": 4.8272}, "PBEsol": {"a_A": 4.4409, "b_A": 2.7571, "c_A": 4.8073}, "RPBE": {"a_A": 4.5005, "b_A": 2.7947, "c_A": 4.8754}}, "primitive_cell_in_r²SCAN": {"vectors_A": [[4.457, 0.0, 0.0], [0.0, 2.7667, 0.0], [0.0, 0.0, 4.8272]], "fractional_sites": [["W", 0.25, 0.0, 0.1725], ["W", 0.75, 0.0, 0.8275], ["Ir", 0.25, 0.5, 0.6768], ["Ir", 0.75, 0.5, 0.3232]]}, "largest_difference_from_a_fuller_solution_on_the_Cartesian_axes_at_5_to_20_nm_percent": {"r²SCAN": 0.7, "PBEsol": 1.0, "RPBE": 0.8, "r²SCAN with spin–orbit coupling": 1.2}, "widths_nm": [2, 3, 4, 5, 7, 10, 15, 20, 30, 50], "mean_resistivity_uohm_cm": {"r²SCAN": {"bulk": 11.6, "film": [30.5, 24.8, 21.7, 19.8, 17.5, 15.7, 14.3, 13.6, 12.9, 12.4], "line": [51.5, 38.5, 31.9, 27.8, 23.2, 19.7, 16.9, 15.5, 14.1, 13.1]}, "PBEsol": {"bulk": 10.1, "film": [28.2, 22.7, 19.8, 17.9, 15.7, 14.0, 12.7, 12.0, 11.3, 10.8], "line": [48.8, 36.1, 29.7, 25.8, 21.3, 17.8, 15.2, 13.8, 12.5, 11.5]}, "RPBE": {"bulk": 11.9, "film": [31.2, 25.3, 22.2, 20.2, 17.9, 16.1, 14.6, 13.9, 13.2, 12.7], "line": [52.6, 39.2, 32.5, 28.4, 23.6, 20.0, 17.2, 15.8, 14.5, 13.4]}, "r²SCAN with spin–orbit coupling": {"bulk": 14.1, "film": [35.2, 28.7, 25.3, 23.1, 20.6, 18.6, 17.0, 16.2, 15.5, 14.9], "line": [58.5, 44.0, 36.5, 32.1, 26.9, 22.9, 19.9, 18.3, 16.8, 15.7]}}, "least_and_most_of_the_orientations_tried_in_r²SCAN_uohm_cm": {"film": {"5 nm": [16.3, 21.5], "10 nm": [14.3, 16.6], "20 nm": [12.9, 14.0]}, "line": {"5 nm": [21.0, 30.3], "10 nm": [16.8, 20.6], "20 nm": [14.3, 15.8]}}, "by_top_face_in_r²SCAN_uohm_cm": {"(001), with the current along [010]": {"film": {"5 nm": 16.3, "10 nm": 14.3, "20 nm": 13.0}, "line": {"5 nm": 21.0, "10 nm": 16.8, "20 nm": 14.3}}, "(001), with the current at right angles to [010]": {"film": {"5 nm": 17.7, "10 nm": 15.0, "20 nm": 13.4}, "line": {"5 nm": 23.7, "10 nm": 18.1, "20 nm": 14.9}}, "(100), with the current along [010]": {"film": {"5 nm": 16.6, "10 nm": 14.3, "20 nm": 12.9}, "line": {"5 nm": 21.1, "10 nm": 16.8, "20 nm": 14.3}}, "(100), with the current at right angles to [010]": {"film": {"5 nm": 20.4, "10 nm": 16.0, "20 nm": 13.7}, "line": {"5 nm": 30.3, "10 nm": 20.5, "20 nm": 15.7}}, "(010), with the current along [100]": {"film": {"5 nm": 17.9, "10 nm": 14.9, "20 nm": 13.3}, "line": {"5 nm": 23.7, "10 nm": 18.1, "20 nm": 14.9}}, "(010), with the current at right angles to [100]": {"film": {"5 nm": 20.0, "10 nm": 15.8, "20 nm": 13.6}, "line": {"5 nm": 30.2, "10 nm": 20.5, "20 nm": 15.7}}, "(110), with the current along [001]": {"film": {"5 nm": 20.4, "10 nm": 16.0, "20 nm": 13.7}, "line": {"5 nm": 30.3, "10 nm": 20.6, "20 nm": 15.8}}, "(110), with the current at right angles to [001]": {"film": {"5 nm": 19.6, "10 nm": 15.6, "20 nm": 13.6}, "line": {"5 nm": 25.9, "10 nm": 18.8, "20 nm": 15.2}}, "(101), with the current along [010]": {"film": {"5 nm": 17.3, "10 nm": 14.7, "20 nm": 13.1}, "line": {"5 nm": 21.3, "10 nm": 17.0, "20 nm": 14.4}}, "(101), with the current at right angles to [010]": {"film": {"5 nm": 21.5, "10 nm": 16.6, "20 nm": 14.0}, "line": {"5 nm": 28.4, "10 nm": 19.9, "20 nm": 15.7}}, "(011), with the current along [100]": {"film": {"5 nm": 18.3, "10 nm": 15.2, "20 nm": 13.4}, "line": {"5 nm": 23.9, "10 nm": 18.2, "20 nm": 15.0}}, "(011), with the current at right angles to [100]": {"film": {"5 nm": 20.2, "10 nm": 16.0, "20 nm": 13.7}, "line": {"5 nm": 28.2, "10 nm": 19.8, "20 nm": 15.6}}, "(111), with the current along [1-10]": {"film": {"5 nm": 19.7, "10 nm": 15.7, "20 nm": 13.6}, "line": {"5 nm": 26.2, "10 nm": 19.0, "20 nm": 15.3}}, "(111), with the current at right angles to [1-10]": {"film": {"5 nm": 19.8, "10 nm": 15.8, "20 nm": 13.6}, "line": {"5 nm": 28.7, "10 nm": 20.1, "20 nm": 15.7}}}, "mean_resistivity_of_a_10_nm_line": {"range_across_methods_as_percent_of_their_mean": 25.0, "over_copper's_in_the_same_functional": {"r²SCAN": 2.42, "PBEsol": 2.22, "RPBE": 2.31, "r²SCAN with spin–orbit coupling": 2.82}}, "mean_resistivity_of_a_5_nm_line": {"range_across_methods_as_percent_of_their_mean": 22.0, "over_copper's_in_the_same_functional": {"r²SCAN": 1.92, "PBEsol": 1.8, "RPBE": 1.84, "r²SCAN with spin–orbit coupling": 2.21}}, "run_times": ["r²SCAN relaxation of the crystal, with a search for lower electronic states, in the DFT code (4 atoms): 258 s on 32 vCPUs (Intel Xeon).", "PBEsol relaxation of the crystal, with a search for lower electronic states, in the DFT code (4 atoms): 37 s on 32 vCPUs (AMD EPYC).", "RPBE relaxation of the crystal, with a search for lower electronic states, in the DFT code (4 atoms): 136 s on 32 vCPUs (Intel Xeon).", "r²SCAN phonons and phonon-limited resistivity, in the DFT code (4 atoms): 480 s on 32 vCPUs (AMD EPYC).", "PBEsol phonons and phonon-limited resistivity, in the DFT code (4 atoms): 579 s on 32 vCPUs (AMD EPYC).", "RPBE phonons and phonon-limited resistivity, in the DFT code (4 atoms): 322 s on 32 vCPUs (AMD EPYC).", "r²SCAN with spin–orbit coupling phonons and phonon-limited resistivity, in the DFT code (4 atoms): 4,143 s on 32 vCPUs (AMD EPYC)."]}